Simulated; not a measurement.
{"formula": "Pt3Si", "space_group": "P4/mbm", "property": "electric field gradients and quadrupole couplings", "method": {"name": "r²SCAN", "program": "dft", "known_error": "These runs use's own PAW data, which differ from the ground state's."}, "notes": ["The gradients are for atoms at rest. Vzz is the tensor's principal value of largest size. A site's number counts its element's sites in the structure's order.", "Spin–orbit coupling is left out, which can move the gradients at and beside Pt. In our tests it moved some heavy elements' by next to nothing, and Bi's in Bi₂Se₃ by over half.", "The remaining notes are on the crystal's structure and ground state.", "A real form can lie above another if it is made at high pressure or temperature. DFT can also misrank two forms, as r²SCAN puts rutile above anatase, and hcp Co above bcc."], "caution": "Some of these results are doubtful; see the notes after them.", "structure": {"cell": {"a": 5.465, "c": 3.941}, "sites": [["Pt", "2a", 0, 0, 0], ["Pt", "4h", 0.181, 0.681, 0.5], ["Si", "2d", 0, 0.5, 0]], "relaxed_in": "r²SCAN", "starting_structure": "a calculated one from the Alexandria database"}, "values": {"sites": {"Pt1": {"Vzz_1e21_V_per_m2": -17.1, "asymmetry": 0.0, "Vzz_axis": "along c"}, "Pt2": {"Vzz_1e21_V_per_m2": 15.5, "asymmetry": 0.81, "Vzz_axis": "along c"}, "Si": {"Vzz_1e21_V_per_m2": 4.99, "asymmetry": 0.46}}}, "ground_state": {"method": "r²SCAN", "program": "dft", "energy_above_hull_meV_per_atom": 134, "magnetic_order": "none"}, "notes_on_the_results": {"notes": ["By Löwdin's projections in the DFT code, Pt1's d orbitals hold 9.03 electrons, and dxy + dx²−y² − (dxz + dyz)/2 − dz² is −0.07, with z along the axis of Vzz; Pt2's d orbitals hold 9.02 electrons, and dxy + dx²−y² − (dxz + dyz)/2 − dz² is +0.14, with z along the axis of Vzz. These counts move charge from anions to cations, so they compare only between sites with like neighbours, and to about 0.03 electron. A positive imbalance makes Vzz more positive, but uneven p orbitals, which aren't counted, often outweigh it.", "The gradient at Pt1 and Pt2 is what is left of large parts that cancel.", "At Si, a coarser mesh of k-points may change the gradient by up to a quarter, or by 0.04 × 10²¹ V/m² where it is small.", "We haven't compared a gradient at Pt1 and Pt2 with measurement, so the known error doesn't cover it.", "Where the asymmetry is near 1, Vzz's sign and axis say little.", "The remaining notes are on the crystal's structure and ground state.", "Another structure of this formula, one from the Materials Project in space group Pnma, lies 63 meV per atom below the crystal."]}, "run_times": {"this_property": ["r²SCAN single point with electric field gradients (8 atoms, 3,328 k-points): 86 s on 4 vCPUs (Intel Xeon).", "r²SCAN single point with electric field gradients on a coarser k-mesh as a check (8 atoms, 1,568 k-points): 18 s on 4 vCPUs (Intel Xeon).", "r²SCAN single point (8 atoms, 784 k-points): 39 s on 4 vCPUs (Intel Xeon).", "Together these used 9.5 vCPU-minutes."]}}